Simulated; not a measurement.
{"formula": "Co(HSeO3)2·2H2O", "space_group": "P2_1/c", "property": "lattice thermal conductivity", "of": {"temperature_K": 600}, "method": {"name": "the phonons' Boltzmann equation with three-phonon, four-phonon and isotope scattering but none by spins, and wave-like tunnelling between branches, on forces from r²SCAN+U+rVV10", "program": "The DFT code, phono3py 4.13 and FourPhonon 1.3, with our own scripts for the force constants", "known_error": "In our tests near 300 K, some in PBEsol, crystals that were too anharmonic for this method or had imaginary modes came out at 0.3 to 4 times the measured value."}, "notes": ["The crystal is taken as perfectly ordered, and any mixing of its elements on one kind of site, as in a solid solution, would usually lower the conductivity, and greatly if their masses differ widely.", "The forces are those of the ferromagnetic state that was calculated, at 0 K. Heat that the spins carry is left out, and so is their scattering of phonons. That scattering would lower the lattice's part, above all where the spins are disordered. In our test at 300 K, MnF₂, MnO and MnTe, and NiO and Fe₂O₃ with a U, came out at 0.7 to 1.4 times their measured conductivities, but Cr₂O₃ at 3.4 times.", "An element's sites are numbered in the order in which the structure lists them.", "Wavevectors q are in the reciprocal axes of the conventional cell.", "The remaining notes are on the crystal's structure and ground state.", "In our tests on oxides, the gap in r²SCAN with a U missed measured ones by 0.5 eV on average, and was about as often too wide as too narrow.", "r²SCAN+U+rVV10 can choose the wrong magnetic order, or give one to a crystal that really has none."], "caution": "Some of these results are doubtful; see the notes after them.", "values": {"conductivity_W_per_m_K": null}, "structure": {"cell": {"a": 7.067, "b": 6.795, "c": 8.318, "beta": 120.32}, "sites": [["Co", "2a", 0, 0, 0], ["H", "4e", 0.1178, 0.2149, 0.3746], ["H", "4e", 0.2089, 0.161, 0.5853], ["H", "4e", 0.5051, 0.0287, 0.2371], ["Se", "4e", 0.333, 0.7355, 0.39], ["O", "4e", 0.0795, 0.6794, 0.3447], ["O", "4e", 0.2008, 0.2324, 0.0034], ["O", "4e", 0.2896, 0.5669, 0.7545], ["O", "4e", 0.3451, 0.5452, 0.2441]], "relaxed_in": "r²SCAN+U+rVV10 (U = 2.3 eV on Co)", "starting_structure": "a calculated one from the Materials Project"}, "ground_state": {"method": "r²SCAN+U+rVV10", "program": "dft", "energy_above_hull_meV_per_atom": 0, "magnetic_order": "ferromagnetic", "kind_of_order_is_decided_in_this_method": false}, "notes_on_the_results": {"notes": ["The conductivity isn't settled, since the calculation gives its phonons a mean width of 32.9% of their frequencies, counting none as over 100%, which is too wide for the method, whose limit is 8%. That width may be the method's error, since the crystal has stiff bonds, with phonons up to 3555 cm⁻¹, and where such bonds swing, as in a molecular ion, this method can overstate four-phonon scattering. Without four-phonon scattering, whose calculated rates are unsure once they are so high, the mean width would be 6.9%. The fitted force constants give no imaginary phonon.", "Much of the heat would pass by tunnelling between modes, which this method overestimates in a crystal of weakly bound layers, chains or molecules. The solution itself came to 1.83 W/(m K), as a mean over directions. That and the figures below may be far off, and count as no values. In our tests, crystals that were too anharmonic mostly came out at 0.4 to 0.9 times their measured conductivities, but CuI at 4 times. The force constants were fitted to the forces in 70 randomly displaced supercells, with Born charges found by perturbation theory with PBEsol+U, on the crystal as relaxed in that, with a U of 3.32 eV on Co.", "By direction, the solution came to 2.01 W/(m K) along a, 1.52 along b and 2.16 along c, and its principal values are 1.52, 1.77 and 2.20. The lowest lies along b. The lowest isn't settled, since much of it is tunnelling between modes, which this method overestimates across weakly bound layers or chains.", "The heat capacity is 3.11 MJ/(m³ K). In displacements as large as classical thermal motion's, the cubic forces are 27% of the harmonic ones. The strongest bonds set that figure, which says little of a loosely held atom. Over all the modes, most of which carry little heat, the phonons' widths are on average 32.9% of their frequencies, and would be 6.9% without four-phonon scattering. Four-phonon collisions make 50% of the scattering of those that carry the heat.", "Half of the heat is carried by phonons below 44 cm⁻¹, and nine tenths below 212, in a spectrum that reaches 3555 and whose widest gap runs from 1631 to 3180. Half is carried by free paths of over 3.1 nm, in modes that hold 0.49% of the heat capacity. Half is carried by phonons that are faster than 2.2 km/s, and half by those that live longer than 1.1 ps. These medians follow whichever modes still carry the heat, so more scattering can raise them.", "By frequency, in steps of 50 cm⁻¹ from zero, the shares of the heat are 63, 16, 4, 6, 3, 2 and 2%, with 4% above 350. By branch, counted from the lowest at each wavevector, the first 6 carry 23, 27, 22, 2, 2 and 2%, and the other 96 together 23%.", "These are the 8 modes with the largest shares of the heat on this mesh of 175 wavevectors, each with its number of equivalent wavevectors, its frequency, speed and lifetime, and their joint share: branch 3 at q = (1/5, 0, −1/5), ×2, 48 cm⁻¹, 4.6 km/s, 1.9 ps, 4.4%; branch 2 at q = (1/5, 0, −1/5), ×2, 30 cm⁻¹, 2.9 km/s, 4.4 ps, 4.1%; branch 1 at q = (0, 1/7, 1/5), ×4, 19 cm⁻¹, 2.2 km/s, 4.2 ps, 3.5%; branch 2 at q = (0, 0, 1/5), ×2, 28 cm⁻¹, 2.9 km/s, 3.8 ps, 3.3%; branch 2 at q = (1/5, 1/7, −1/5), ×4, 33 cm⁻¹, 2.7 km/s, 2.5 ps, 3.2%; branch 1 at q = (0, 1/7, 0), ×2, 17 cm⁻¹, 2.4 km/s, 6.8 ps, 2.9%; branch 1 at q = (0, 0, 1/5), ×2, 18 cm⁻¹, 1.9 km/s, 7.4 ps, 2.8%; branch 3 at q = (0, 0, 1/5), ×2, 33 cm⁻¹, 3.5 km/s, 2.1 ps, 2.8%. The modes nearest Γ also stand for the longer waves that the mesh misses, so their shares, and those of the lowest frequencies, depend on the mesh. The four-phonon rates are sampled at random, so the lifetime and share of a mode that is scattered mostly that way can be far off.", "It would be 23% higher without four-phonon scattering, the same with one isotope of each element, and the same by relaxation times. Tunnelling between modes gives 86% of it, or 1.6 W/(m K), which is left out of the shares of the heat above. Our own correction for the longest sound waves, which phono3py's mesh samples poorly, gives 3% of the conductivity. In grains of 100 nm, whose walls scatter every phonon, it is 1.82 W/(m K), or 99% as much. That includes 1.6 W/(m K) of tunnelling, which was calculated again with the walls' scattering added to the modes' widths. Of the heat in those grains, tunnelling aside, half is carried below 45 cm⁻¹ and nine tenths below 218, and the lowest three branches carry 70%. Tunnelling isn't calculated again for the mean values without four-phonon scattering and with one isotope of each element, but is held at 1.6 W/(m K).", "By the fitted force constants, the lowest optical mode at Γ is 62 cm⁻¹, with 59% of its kinetic energy on Se and 40% on O (25% on O4 and 13% on O1); and the lowest mode of the waves that double the cell, at q = (1/2, 0, 0), is 38 cm⁻¹, with 47% of its kinetic energy on Se, 38% on O (12% on O1 and 11% on O4) and 13% on Co. Under 40 cm⁻¹ the fit can be off by tens of cm⁻¹, and can hide a weak instability. A mode can be low because its atoms are heavy, so these shares needn't show which atom is held most loosely.", "At 600 K its phonons are strongly damped. Heat then also shifts their frequencies, which is left out, and can change the value by a third or more. The widths and the four-phonon share may be too high, and the conductivity too low, since the crystal has stiff bonds, with phonons up to 3555 cm⁻¹, and where such bonds swing, as in a molecular ion, this method can overstate four-phonon scattering. Hydrogen's zero-point motion is large, and its effect on the force constants is left out. In our test, r²SCAN gave LiH 1.5 times its measured conductivity, and NaH 3 times a pressed pellet's.", "A separate calculation of its harmonic spectrum, by frozen waves, found no imaginary mode at its own wavevectors.", "The remaining notes are on the crystal's structure and ground state.", "The magnetic order is undecided, since the lowest states are too close to rank with confidence.", "The gap depends on the order: in r²SCAN+U+rVV10 and on the same k-points, another state, with opposed spins and no net moment, has a gap that is 0.17 eV wider."]}, "run_times": {"this_property": ["Drawing of randomly displaced supercells: 4 s on 4 vCPUs (AMD EPYC).", "r²SCAN+U+rVV10 single point, 74 runs (spin-polarised): from 25 s (102 atoms, 2 k-points) to 3.5 min (170 atoms, 4 k-points) on 16 vCPUs, summing to 87 min.", "PBEsol+U single point, 2 runs (34 atoms, 30 k-points, spin-polarised): 19 to 27 s each on 4 vCPUs (AMD EPYC).", "PBEsol+U search for the lowest filling of the orbitals (34 atoms, 8 k-points, spin-polarised, light settings): 59 s on 4 vCPUs (AMD EPYC).", "PBEsol+U relaxation, 2 runs (34 atoms, spin-polarised): 25 s (120 k-points, 2 steps) and 36 s (30 k-points, 13 steps) on 16 vCPUs (AMD EPYC).", "PBEsol+U single point with band energies, 2 runs (34 atoms, 120 k-points, spin-polarised): 19 s (bands at 5 k-points) and 39 s (bands at 85 k-points) on 16 vCPUs (AMD EPYC).", "PBEsol+U DFPT permittivity and Born charges with their ground state (34 atoms, 30 k-points, further k-points of its own for the field's response, spin-polarised): 2.0 min on 16 vCPUs (AMD EPYC).", "phono3py and FourPhonon, phonon Boltzmann transport with three-phonon scattering and randomly sampled four-phonon processes, after a fit of force constants to given forces (34 atoms, 175 three-phonon q-points): 27 min on 16 vCPUs (AMD EPYC).", "Together these used 32 vCPU-hours."]}}